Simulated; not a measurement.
{"title": "Selective deposition: binding and first reactions of aniline on Si₀.₅Ge₀.₅(100), with OH on each dimer's Si and H on its Ge, on alternate sides of the row", "notation": "A star marks what is bound to the surface.", "series": [{"series": "Selective deposition: aniline on each surface", "what_changes": "the surface"}, {"series": "Selective deposition: each inhibitor on Si₀.₅Ge₀.₅(100), with OH on each dimer's Si and H on its Ge, on alternate sides of the row", "what_changes": "the inhibitor"}], "method": {"slab": "The slab was cut from the bulk crystal, with 7 atomic layers and an H-capped back. The lowest 2 layers and their H are held. The best arrangements from annealing with the learned potential PET-MAD-S were at most 0.01 eV lower in DFT. For this record DFT relaxed all but the 32 held atoms of the slab's 84 (Ge₂₈Si₂₈H₂₄O₄), in a periodic cell of 11.07 by 11.07 Å at 90° (1.22 nm²) that is 32.5 Å high.", "dft": "Plane-wave PAW DFT, with a cutoff of 540 eV (around which the plane waves fade out), a 2×2 mesh of k-points shifted from Γ by 0.5 and 0.5 of a step, Gaussian smearing of 0.01 eV and a dipole correction. Each gas is one molecule in a box, at the same cutoff. Structures were converged on r²SCAN+rVV10's own forces, to 0.03 eV/Å unless a doubt says otherwise, by our optimiser, in which a learned potential only chooses the next point. Each energy is then a single point with a search for lower electronic states, magnetic ones included. The values in HSE06-D3(BJ), optB88-vdW, rev-vdW-DF2 and ωB97M-V are such single points on r²SCAN+rVV10's structures, and not those methods' own minima or saddles.", "search_for_poses": "Poses of the whole molecule were proposed by the learned potential PET-MAD-S 1.6.0 and another learned potential, from 240 starts and by brief heating. DFT relaxed 6 of the lowest. The bound state is the lowest that stayed whole, of those and of the reactions' own starts, and a lower one may exist.", "search_for_reactions": "The sorts of reaction were chosen by rule, from the molecule's groups and the face's sites. Each was searched with the potential PET-MAD (PET-MAD-S 1.6, learned from r²SCAN without spin), with D3(BJ) added, from many docked starts at a few sites of each kind and from the lowest poses, by climbing from half-made bonds and by driving them. A second search with a learned potential proposed further paths. DFT followed the likeliest paths of the likeliest sorts, going by their tops and by how firmly their products are held. A product is its own path's, and a lower one may lie at another site. A saddle has a negative curvature in DFT, and was followed down on both sides. No barrier was searched for between the gas, the bound state and a path's own start. A lower path, or another reaction altogether, may exist.", "warnings": "The optimiser's points go through the program's interface for dynamics, which can warn of a trajectory's energy whenever the search jumps to an unrelated structure. A real change of electronic state at a given structure shows against its single point, and is then listed as a doubt.", "states": "All of these are r²SCAN+rVV10's, unless a key names another method. An atom's number is its place in the cell, and a bonded neighbour is any atom within about 1.3 times the sum of the covalent radii, which at a saddle can be a mere contact. Energies count from the surface before the step, with any arriving gas far away. An imaginary wavenumber is from DFT's curvature along a direction that the optimiser's model gave, so its size is a lower limit. Bader's charges are left out where their basins were doubtful, and on a slab with covalent bonds between like atoms, where their signs can mislead. Löwdin's are on another scale, and are too positive by the electrons that their orbitals miss, as their mean shows. A slab's gap and edges are those of the whole thin slab at its k-points, surface states and underside included, so they aren't the material's own. Those points omit Γ, so they can overstate even the slab's gap, and serve only to compare states. Where a molecule has no bound empty level, its LUMO is a state of its box. The dipole is the whole cell's, and is positive where its positive end is on top. Lists of vibrations hold the other atoms still, and so can give a smaller imaginary one. Positions are those of the molecule and the atoms that hold it, with the vacuum along +z."}, "known_errors": ["This method's transition states missed our check against measurements: r²SCAN+rVV10 put 18 of 19, mostly of small molecules on silicon and metals, lower against the gas than experiments do, and was off by 0.38 eV on average (76% of their mean size, or 3.7 decades in a rate at 250 °C), and rev-vdW-DF2 by 0.30 eV (59%). A second check judged r²SCAN+rVV10's mean errors by pass marks that we fixed beforehand. Its measurements are mostly of small molecules, and its desorptions mostly of weakly bound ones, near 200 K. The 55 free-energy barriers to desorption from metals were 22% off, mostly too high, which passes, but is no better than guessing one value for all (rev-vdW-DF2 was 30% off, mostly too low, and misses). Without Au and Ag r²SCAN+rVV10's error is 32%, which would miss. The 31 on bare oxides and graphite were 18% off, which passes (rev-vdW-DF2 was 29% off, and misses). The 20 prefactors of desorption were 1.5 decades off, mostly too high, which only just passes, but is no better than guessing one value for all. The 16 free-energy barriers to a first reaction on metals were 26% off, mostly too low, which misses (rev-vdW-DF2 was 26% off, mostly too low, and misses). The 14 free-energy barriers to a layer's decomposition on metals were 51% off, mostly too high, which misses, and is no better than guessing one value for all (rev-vdW-DF2 was 50% off, and misses). The worst was four times too high, in a perfect layer that left its fragments no free site, and 3 more layers gave no value. The 10 chances that a precursor reacts at a collision were 4.2 decades off, too high in 8, which misses, and is no better than guessing one value for all (rev-vdW-DF2 was 4.0 decades off, too high in 8, and misses). About half of those references are our estimates from the dose that saturates a face, whereas the calculation is for its best site. The 12 chances that H₂ or CH₄ reacts at a collision with a metal were 1.6 decades off, too high in 12, which passes (rev-vdW-DF2 was 1.0 decades off, too high in 10, and passes). The 43 full layers' densities were 27% off, which misses. On metals the outcome was right for 42 of 43 molecules that react on heating, and 18 of 27 that leave whole, which misses. Another 5 of its slowest cases hadn't ended. No rate was checked for a precursor of Mo, Ru or Hf, on a native oxide, or for any precursor on a layer.", "In r²SCAN+rVV10, 39 bound states moved by 0.02 eV on average (1% of the binding), and by 0.2 eV at most. The tops of 34 fastest reactions moved by 0.11 eV (11% of the barrier): four were lower by 0.1 to 0.5 eV, and three were higher, the worst by 0.8 and 1.2 eV. Once a slower reaction's top fell by 0.5 eV, which made it the fastest. Both searches share their potentials and their rules for sites, so they can miss the same path.", "Outside the rates, energies are electronic ones, extrapolated to no smearing, with no zero-point, thermal or entropy terms and no spin–orbit coupling. They hold for this slab and coverage, and the slab's size wasn't varied for this case.", "The face is one ideal slab, without steps, defects or impurities other than any that its description names, and it carries one such molecule in each cell.", "These are calculated steps on ideal slabs, and no forecast of whether or where a film grows, even where the methods agree. A rule that we built on such steps called 22 of 50 published cases of selective deposition rightly (44%), where always saying “no selectivity” gets 25."], "doubts": ["The alloy is one random arrangement, with each layer half Ge and every dimer Si–Ge, whereas Ge gathers at a real face."], "binding": {"value": {"quantity": "adsorption energy, which is negative where it binds. With its sign turned it's the barrier to desorption, if none lies in the way of adsorption", "eV": {"r²SCAN+rVV10": -0.76, "HSE06-D3(BJ)": -0.83, "optB88-vdW": -0.86, "rev-vdW-DF2": -0.72, "ωB97M-V": -0.79}, "agreement": "The slab's 5 methods with dispersion agree on the sign, and span 0.14 eV, or 18% of r²SCAN+rVV10's value."}, "relaxed_poses_above_the_lowest_in_r²SCAN+rVV10_eV": "0.00, 0.01, 0.01, 0.01, 0.03, 0.07. These are the relaxations' own energies, before any search for a lower magnetic state.", "held_by": "1 hydrogen bond between its N and the face's H", "shortest_distances_Å": {"its N to the face's H": 1.92}, "states": {"the surface alone": {"bonded_neighbours_Å": {"H77": "O76 0.96", "O82": "H83 0.96, Si55 1.66"}, "loewdin_charges_e": {"H77": 0.43, "O82": -0.74, "mean of all atoms": 0.04}, "gap_eV": {"r²SCAN+rVV10": 1.48, "HSE06-D3(BJ)": 1.89}, "band_edges_from_the_vacuum_eV": {"r²SCAN+rVV10": {"highest_filled": -4.72, "lowest_empty": -3.24}, "HSE06-D3(BJ)": {"highest_filled": -4.98, "lowest_empty": -3.09}}, "dipole_e_Å": 0.23}, "the free molecule": {"bonded_neighbours_Å": {"N85": "H92 1.01, H93 1.01, C86 1.39", "H92": "N85 1.01"}, "loewdin_charges_e": {"N85": -0.55, "H92": 0.33, "mean of all atoms": 0.04}, "homo_lumo_gap_eV": {"r²SCAN+rVV10": 4.29, "HSE06-D3(BJ)": 5.05}}, "the bound molecule": {"bonded_neighbours_Å": {"H77": "O76 0.98", "O82": "H83 0.96, Si55 1.68", "N85": "H93 1.01, H92 1.02, C86 1.42", "H92": "N85 1.02"}, "loewdin_charges_e": {"H77": 0.39, "O82": -0.75, "N85": -0.55, "H92": 0.33, "mean of all atoms": 0.04}, "gap_eV": {"r²SCAN+rVV10": 1.46, "HSE06-D3(BJ)": 1.87}, "dipole_e_Å": 0.36}}, "vibrations": {"method": "r²SCAN+rVV10, harmonic, with imaginary wavenumbers written as negative", "moving_atoms": "C6H8N", "zero_point_energy_less_the_reactants_eV": 0.06, "wavenumbers_per_cm": [3558, 3463, 3254, 3180, 3175, 3167, 3153, 3141, 1648, 1635, 1610, 1526, 1492, 1374, 1367, 1270, 1202, 1178, 1169, 1091, 1051, 1043, 1018, 1008, 992, 925, 886, 860, 822, 778, 716, 689, 631, 539, 508, 421, 407, 342, 241, 114, 97, 74, 54, 45, 39]}, "positions_Å": "Si55 11.55 -0.44 15.06; O76 5.48 -0.02 16.66; H77 6.45 -0.09 16.85; O82 11.08 0.11 16.58; H83 11.67 0.78 16.95; N85 8.09 -0.15 17.83; C86 8.23 -1.42 18.44; C87 7.09 -2.14 18.80; C88 7.22 -3.44 19.29; C89 8.47 -4.02 19.44; C90 9.60 -3.29 19.11; C91 9.49 -2.00 18.62; H92 8.98 0.22 17.51; H93 7.63 0.53 18.43; H94 6.12 -1.70 18.65; H95 6.32 -3.99 19.56; H96 8.56 -5.03 19.83; H97 10.59 -3.72 19.26; H98 10.38 -1.44 18.33"}, "reactions": [{"sort": "scission of its N–H bond", "equation": "aniline → NHPh* + H*, by N–H scission, opening one of the face's Si–Ge bonds", "reacting_bonds": {"where_the_path's_search_began": "with the molecule's H brought to a GeH bonded to three Si, and its N to a Si atom bonded to three Ge and one O, across the bond between those", "bonds_to_form": ["H92–Ge50", "N85–Si53"], "bonds_to_break": ["N85–H92", "Ge50–Si53"]}, "outcome": "Two saddles were found on the path. The product has a lower form, which a learned potential found and DFT relaxed, and the way to it wasn't calculated. The reaction energy is that form's.", "doubts": ["Some of these results are doubtful; see the notes after them."], "values": [{"quantity": "barrier, from the bound molecule to the highest saddle", "eV": {"r²SCAN+rVV10": 0.95, "HSE06-D3(BJ)": 0.95, "optB88-vdW": 0.91, "rev-vdW-DF2": 0.92, "ωB97M-V": 0.9}, "agreement": "The slab's 5 methods with dispersion span 0.05 eV, or 5% of r²SCAN+rVV10's value."}, {"quantity": "energy of the highest saddle, from the reactants apart", "eV": {"r²SCAN+rVV10": 0.19, "HSE06-D3(BJ)": 0.12, "optB88-vdW": 0.06, "rev-vdW-DF2": 0.19, "ωB97M-V": 0.11}, "agreement": "The slab's 5 methods with dispersion agree on the sign, and span 0.13 eV, or 68% of r²SCAN+rVV10's value."}, {"quantity": "reaction energy with all the products on the surface, from the reactants apart", "eV": {"r²SCAN+rVV10": -0.87, "HSE06-D3(BJ)": -0.87, "optB88-vdW": -0.89, "rev-vdW-DF2": -0.71, "ωB97M-V": -1.04}, "agreement": "The slab's 5 methods with dispersion agree on the sign, and span 0.33 eV, or 38% of r²SCAN+rVV10's value."}], "notes": ["Where two minima follow each other on the path, the saddle between them wasn't located. They can differ in conformation or in bonding."], "states": [{"state": "the path's start", "is": "a minimum", "energy_eV": -0.54, "lengths_Å": {"H92–Ge50": 3.79, "N85–Si53": 4.24, "N85–H92": 1.01, "Ge50–Si53": 2.46}, "bonded_neighbours_Å": {"Ge50": "H75 1.54, Si47 2.40, Si42 2.40, Si53 2.46", "Si53": "O79 1.65, Ge46 2.39, Ge45 2.39, Ge50 2.46", "N85": "H93 1.01, H92 1.01, C86 1.38", "H92": "N85 1.01"}, "loewdin_charges_e": {"Ge50": -0.04, "Si53": 0.7, "N85": -0.53, "H92": 0.33, "mean of all atoms": 0.04}, "gap_eV": {"r²SCAN+rVV10": 1.46, "HSE06-D3(BJ)": 1.88}, "dipole_e_Å": 0.05}, {"state": "intermediate 1", "is": "a minimum", "energy_eV": 0.11, "lengths_Å": {"H92–Ge50": 2.72, "N85–Si53": 2.05, "N85–H92": 1.02, "Ge50–Si53": 2.71}}, {"state": "saddle 1", "is": "a saddle", "energy_eV": 0.19, "lengths_Å": {"H92–Ge50": 2.54, "N85–Si53": 1.95, "N85–H92": 1.02, "Ge50–Si53": 3.23}, "angles_deg": {"N85–H92–Ge50": 125, "Si53–Ge50–H92": 48, "H92–N85–Si53": 106, "Ge50–Si53–N85": 73}, "imaginary_wavenumber_per_cm": 80, "bonded_neighbours_Å": {"Ge50": "H75 1.58, Si47 2.39, Si42 2.40", "Si53": "O79 1.68, N85 1.95, Ge46 2.38, Ge45 2.38", "N85": "H93 1.02, H92 1.02, C86 1.46, Si53 1.95", "H92": "N85 1.02"}, "loewdin_charges_e": {"Ge50": -0.31, "Si53": 0.87, "N85": -0.44, "H92": 0.34, "mean of all atoms": 0.04}, "gap_eV": {"r²SCAN+rVV10": 1.49, "HSE06-D3(BJ)": 1.9}, "dipole_e_Å": 0.61}, {"state": "intermediate 2", "is": "a minimum", "energy_eV": -0.02, "lengths_Å": {"H92–Ge50": 2.16, "N85–Si53": 1.89, "N85–H92": 1.08, "Ge50–Si53": 3.99}}, {"state": "saddle 2", "is": "a saddle", "energy_eV": 0.07, "lengths_Å": {"H92–Ge50": 1.83, "N85–Si53": 1.84, "N85–H92": 1.3, "Ge50–Si53": 3.95}, "angles_deg": {"N85–H92–Ge50": 170, "Si53–Ge50–H92": 31, "H92–N85–Si53": 108, "Ge50–Si53–N85": 50}, "imaginary_wavenumber_per_cm": 936, "bonded_neighbours_Å": {"Ge50": "H75 1.56, H92 1.83, Si47 2.40, Si42 2.41", "Si53": "O79 1.65, N85 1.84, Ge45 2.37, Ge46 2.38", "N85": "H93 1.02, H92 1.30, C86 1.44, Si53 1.84", "H92": "N85 1.30, Ge50 1.83"}, "loewdin_charges_e": {"Ge50": -0.16, "Si53": 0.97, "N85": -0.51, "H92": 0.17, "mean of all atoms": 0.04}, "gap_eV": {"r²SCAN+rVV10": 1.53, "HSE06-D3(BJ)": 1.94}, "dipole_e_Å": 0.49}, {"state": "the path's end", "is": "a minimum", "energy_eV": -0.75, "lengths_Å": {"H92–Ge50": 1.52, "N85–Si53": 1.72, "N85–H92": 2.65, "Ge50–Si53": 4.29}, "bonded_neighbours_Å": {"Ge50": "H92 1.52, H75 1.55, Si47 2.38, Si42 2.40", "Si53": "O79 1.65, N85 1.72, Ge45 2.38, Ge46 2.40", "N85": "H93 1.01, C86 1.40, Si53 1.72", "H92": "Ge50 1.52"}, "loewdin_charges_e": {"Ge50": 0.13, "Si53": 1.03, "N85": -0.59, "H92": -0.01, "mean of all atoms": 0.04}, "gap_eV": {"r²SCAN+rVV10": 1.49, "HSE06-D3(BJ)": 1.91}, "dipole_e_Å": 0.07}, {"state": "the settled product", "bonded_neighbours_Å": {"Ge50": "H92 1.52, H75 1.55, Si47 2.38, Si42 2.39", "Si53": "O79 1.66, N85 1.74, Ge45 2.38, Ge46 2.39", "N85": "H93 1.01, C86 1.39, Si53 1.74", "H92": "Ge50 1.52"}, "loewdin_charges_e": {"Ge50": 0.12, "Si53": 1.01, "N85": -0.6, "H92": -0.03, "mean of all atoms": 0.04}, "gap_eV": {"r²SCAN+rVV10": 1.52, "HSE06-D3(BJ)": 1.93}, "dipole_e_Å": 0.26}], "vibrations_at_its_top": {"method": "r²SCAN+rVV10, harmonic, with imaginary wavenumbers written as negative", "moving_atoms": "C6H9GeNOSi", "zero_point_energy_less_the_reactants_eV": 0.06, "wavenumbers_per_cm": [3694, 3441, 3313, 3194, 3189, 3178, 3168, 3163, 1864, 1642, 1632, 1563, 1522, 1500, 1382, 1364, 1211, 1198, 1185, 1174, 1147, 1100, 1050, 1022, 1008, 983, 925, 889, 846, 803, 783, 767, 754, 712, 629, 579, 567, 552, 468, 459, 415, 404, 371, 334, 287, 234, 198, 189, 167, 161, 133, 101, 82, 61, 38, 28, -89]}, "positions_Å": {"saddle 1": "Si42 6.99 6.91 13.86; Ge45 9.61 4.22 13.84; Ge46 12.38 7.03 13.94; Si47 9.72 9.60 13.96; Ge50 8.75 7.81 15.21; Si53 11.04 5.53 15.22; H75 7.98 8.56 16.36; O79 12.15 4.43 15.83; N85 10.43 5.73 17.06; C86 11.31 6.53 17.91; C87 12.46 5.95 18.43; C88 13.31 6.73 19.21; C89 13.02 8.06 19.45; C90 11.87 8.63 18.91; C91 11.01 7.86 18.14; H92 9.51 6.16 17.00; H93 10.35 4.78 17.43; H94 12.69 4.91 18.21; H95 14.21 6.28 19.62; H96 13.70 8.66 20.05; H97 11.64 9.67 19.08; H98 10.11 8.31 17.72", "the settled product": "Si42 6.95 6.87 13.83; Ge45 9.66 4.17 13.84; Ge46 12.37 6.96 13.98; Si47 9.77 9.68 13.91; Ge50 8.10 8.51 15.14; Si53 11.09 5.42 15.29; H75 7.00 9.58 15.33; O79 12.32 4.51 15.92; N85 10.06 5.94 16.59; C86 10.34 6.76 17.68; C87 9.33 7.08 18.60; C88 9.58 7.96 19.64; C89 10.84 8.54 19.79; C90 11.86 8.19 18.90; C91 11.61 7.30 17.87; H92 8.47 8.11 16.56; H93 9.09 5.66 16.54; H94 8.34 6.65 18.47; H95 8.79 8.21 20.33; H96 11.04 9.23 20.60; H97 12.85 8.60 19.02; H98 12.42 7.01 17.20"}, "notes_on_the_results": {"doubts": ["Intermediate 1 lies 0.65 eV above the path's start. No path up to it was converged, so a higher saddle may lie there."]}}, {"sort": "condensation of its N–H with the face's O–H group", "equation": "OH* + aniline → NHPh* + H₂O", "reacting_bonds": {"where_the_path's_search_began": "in place of an OH bonded to one Si", "bonds_to_form": ["H93–O73", "Si49–N85"], "bonds_to_break": ["N85–H93", "Si49–O73"]}, "outcome": "One saddle was found on the path.", "values": [{"quantity": "barrier, from the bound molecule to the highest saddle", "eV": {"r²SCAN+rVV10": 1.53, "HSE06-D3(BJ)": 1.54, "optB88-vdW": 1.48, "rev-vdW-DF2": 1.44, "ωB97M-V": 1.55}, "agreement": "The slab's 5 methods with dispersion span 0.11 eV, or 7% of r²SCAN+rVV10's value."}, {"quantity": "energy of the highest saddle, from the reactants apart", "eV": {"r²SCAN+rVV10": 0.77, "HSE06-D3(BJ)": 0.71, "optB88-vdW": 0.62, "rev-vdW-DF2": 0.71, "ωB97M-V": 0.76}, "agreement": "The slab's 5 methods with dispersion agree on the sign, and span 0.15 eV, or 19% of r²SCAN+rVV10's value."}, {"quantity": "reaction energy with all the products on the surface, from the reactants apart", "eV": {"r²SCAN+rVV10": -0.5, "HSE06-D3(BJ)": -0.64, "optB88-vdW": -0.59, "rev-vdW-DF2": -0.47, "ωB97M-V": -0.6}, "agreement": "The slab's 5 methods with dispersion agree on the sign, and span 0.17 eV, or 34% of r²SCAN+rVV10's value."}, {"quantity": "reaction energy with the by-product in the gas, from the reactants apart", "eV": {"r²SCAN+rVV10": 0.16, "HSE06-D3(BJ)": -0.01, "optB88-vdW": 0.07, "rev-vdW-DF2": 0.15, "ωB97M-V": 0.03}, "agreement": "The slab's 5 methods with dispersion lie on both sides of zero, and span 0.17 eV, or 106% of r²SCAN+rVV10's value."}, {"quantity": "desorption energy of the by-product, which includes the surface's relaxation afterwards, with no barrier searched for", "eV": {"r²SCAN+rVV10": 0.66, "HSE06-D3(BJ)": 0.63, "optB88-vdW": 0.66, "rev-vdW-DF2": 0.62, "ωB97M-V": 0.63}, "agreement": "The slab's 5 methods with dispersion agree on the sign, and span 0.04 eV, or 6% of r²SCAN+rVV10's value."}], "states": [{"state": "the saddle", "is": "a saddle", "energy_eV": 0.77, "lengths_Å": {"H93–O73": 1.48, "Si49–N85": 1.93, "N85–H93": 1.11, "Si49–O73": 2.3}, "angles_deg": {"N85–H93–O73": 139, "Si49–O73–H93": 65, "H93–N85–Si49": 86, "O73–Si49–N85": 69}, "imaginary_wavenumber_per_cm": 319, "bonded_neighbours_Å": {"Si49": "N85 1.93, Si42 2.38, Ge52 2.44, Ge41 2.48", "O73": "H74 0.97", "N85": "H92 1.02, H93 1.11, C86 1.44, Si49 1.93", "H93": "N85 1.11"}, "loewdin_charges_e": {"Si49": 0.54, "O73": -0.81, "N85": -0.48, "H93": 0.34, "mean of all atoms": 0.03}, "gap_eV": {"r²SCAN+rVV10": 1.52, "HSE06-D3(BJ)": 1.92}, "dipole_e_Å": 0.36}, {"state": "the path's end", "is": "a minimum", "energy_eV": -0.5, "lengths_Å": {"H93–O73": 0.98, "Si49–N85": 1.78, "N85–H93": 1.96, "Si49–O73": 3.78}, "bonded_neighbours_Å": {"Si49": "N85 1.78, Si42 2.36, Ge41 2.41, Ge52 2.45", "O73": "H74 0.96, H93 0.98", "N85": "H92 1.02, C86 1.43, Si49 1.78", "H93": "O73 0.98"}, "loewdin_charges_e": {"Si49": 0.5, "O73": -0.71, "N85": -0.61, "H93": 0.39, "mean of all atoms": 0.04}, "gap_eV": {"r²SCAN+rVV10": 1.51, "HSE06-D3(BJ)": 1.92}, "dipole_e_Å": 0.31}, {"state": "the surface after the step", "is": "a minimum", "lengths_Å": {"Si49–N85": 1.75}, "bonded_neighbours_Å": {"Si49": "N85 1.75, Si42 2.36, Ge41 2.41, Ge52 2.46", "N85": "H92 1.01, C86 1.41, Si49 1.75"}, "loewdin_charges_e": {"Si49": 0.53, "N85": -0.61, "mean of all atoms": 0.04}, "gap_eV": {"r²SCAN+rVV10": 1.51, "HSE06-D3(BJ)": 1.91}, "band_edges_from_the_vacuum_eV": {"r²SCAN+rVV10": {"highest_filled": -4.71, "lowest_empty": -3.21}, "HSE06-D3(BJ)": {"highest_filled": -4.97, "lowest_empty": -3.05}}, "dipole_e_Å": 0.23}]}, {"sort": "coupling of its N–H with the face's Ge–H, which frees H₂", "equation": "Ge–H* + aniline → Ge–NHPh* + H₂", "reacting_bonds": {"where_the_path's_search_began": "at a GeH bonded to two Ge and one Si, with that group's own hydrogen", "bonds_to_form": ["H78–H93", "N85–Ge52"], "bonds_to_break": ["Ge52–H78", "N85–H93"]}, "outcome": "One saddle was found on the path.", "values": [{"quantity": "barrier, from the bound molecule to the highest saddle", "eV": {"r²SCAN+rVV10": 1.75, "HSE06-D3(BJ)": 1.75, "optB88-vdW": 1.69, "rev-vdW-DF2": 1.65, "ωB97M-V": 1.82}, "agreement": "The slab's 5 methods with dispersion span 0.17 eV, or 10% of r²SCAN+rVV10's value."}, {"quantity": "energy of the highest saddle, from the reactants apart", "eV": {"r²SCAN+rVV10": 0.99, "HSE06-D3(BJ)": 0.92, "optB88-vdW": 0.83, "rev-vdW-DF2": 0.93, "ωB97M-V": 1.03}, "agreement": "The slab's 5 methods with dispersion agree on the sign, and span 0.20 eV, or 20% of r²SCAN+rVV10's value."}, {"quantity": "reaction energy with all the products on the surface, from the reactants apart", "eV": {"r²SCAN+rVV10": -0.37, "HSE06-D3(BJ)": -0.37, "optB88-vdW": -0.51, "rev-vdW-DF2": -0.35, "ωB97M-V": -0.37}, "agreement": "The slab's 5 methods with dispersion agree on the sign, and span 0.16 eV, or 43% of r²SCAN+rVV10's value."}, {"quantity": "reaction energy with the by-product in the gas, from the reactants apart", "eV": {"r²SCAN+rVV10": -0.27, "HSE06-D3(BJ)": -0.26, "optB88-vdW": -0.41, "rev-vdW-DF2": -0.26, "ωB97M-V": -0.26}, "agreement": "The slab's 5 methods with dispersion agree on the sign, and span 0.15 eV, or 56% of r²SCAN+rVV10's value."}, {"quantity": "desorption energy of the by-product, which includes the surface's relaxation afterwards, with no barrier searched for", "eV": {"r²SCAN+rVV10": 0.1, "HSE06-D3(BJ)": 0.11, "optB88-vdW": 0.11, "rev-vdW-DF2": 0.09, "ωB97M-V": 0.12}, "agreement": "The slab's 5 methods with dispersion agree on the sign, and span 0.03 eV, about a value near zero."}], "states": [{"state": "the saddle", "is": "a saddle", "energy_eV": 0.99, "lengths_Å": {"H78–H93": 1.67, "N85–Ge52": 2.12, "Ge52–H78": 2.3, "N85–H93": 1.04}, "angles_deg": {"Ge52–H78–H93": 71, "N85–H93–H78": 130, "H78–Ge52–N85": 68, "H93–N85–Ge52": 89}, "imaginary_wavenumber_per_cm": 253, "bonded_neighbours_Å": {"Ge52": "N85 2.12, Ge44 2.42, Ge45 2.49, Si49 2.46", "H78": "none", "N85": "H92 1.02, H93 1.04, C86 1.44, Ge52 2.12", "H93": "N85 1.04"}, "loewdin_charges_e": {"Ge52": 0.23, "H78": -0.42, "N85": -0.44, "H93": 0.32, "mean of all atoms": 0.04}, "gap_eV": {"r²SCAN+rVV10": 1.49, "HSE06-D3(BJ)": 1.89}, "dipole_e_Å": 0.42}, {"state": "the path's end", "is": "a minimum", "energy_eV": -0.37, "lengths_Å": {"H78–H93": 0.75, "N85–Ge52": 1.9, "Ge52–H78": 4.02, "N85–H93": 2.68}, "bonded_neighbours_Å": {"Ge52": "N85 1.90, Ge44 2.44, Ge45 2.46, Si49 2.49", "H78": "H93 0.75", "N85": "H92 1.02, C86 1.39, Ge52 1.90", "H93": "H78 0.75"}, "loewdin_charges_e": {"Ge52": 0.3, "H78": 0.03, "N85": -0.56, "H93": 0.03, "mean of all atoms": 0.04}, "gap_eV": {"r²SCAN+rVV10": 1.46, "HSE06-D3(BJ)": 1.87}, "dipole_e_Å": 0.22}, {"state": "the surface after the step", "is": "a minimum", "lengths_Å": {"N85–Ge52": 1.9}, "bonded_neighbours_Å": {"Ge52": "N85 1.90, Ge44 2.44, Ge45 2.47, Si49 2.49", "N85": "H92 1.02, C86 1.40, Ge52 1.90"}, "loewdin_charges_e": {"Ge52": 0.31, "N85": -0.56, "mean of all atoms": 0.04}, "gap_eV": {"r²SCAN+rVV10": 1.45, "HSE06-D3(BJ)": 1.86}, "band_edges_from_the_vacuum_eV": {"r²SCAN+rVV10": {"highest_filled": -4.74, "lowest_empty": -3.3}, "HSE06-D3(BJ)": {"highest_filled": -5.01, "lowest_empty": -3.15}}, "dipole_e_Å": 0.19}]}], "rates": {"about": "Rates are by transition-state theory, from each named method's energies on r²SCAN+rVV10's structures, with a value for each temperature. The spread is the range of the methods' logarithms. rev-vdW-DF2 and optB88-vdW are close kin, so their agreement shows little. Gases are ideal, with their translation, rigid rotation, symmetry number and spin. Calculated vibrations are r²SCAN+rVV10's harmonic ones, of the whole molecule and of the surface's light atoms that it engages. A small imaginary one counts as real, and any under 50 cm⁻¹ is raised to that. Estimated vibrations come from a rule of ours, which turns a gas's rigid motions into soft vibrations and is fitted to calculated ones, so their prefactors are only typical ones. On 919 calculated states, most of them outside that fit, it misses the free energy's thermal part by 12% on average (about 13-fold in a rate at 280 °C), and by far more with bulky ligands, so it's shifted to match a like calculated state where there is one. Every site is taken to cover 0.2 nm², to match the calculated one, to ignore its neighbours and to trap each molecule that strikes it while it's empty. Desorption follows from that by detailed balance. “At once” marks a constant over kT/h, about 10¹³ s⁻¹, where this theory fails and no spread is given. A reaction's rate is how fast an unreacted site is converted for good, if that were its only reaction. A product can fall back until its by-product leaves, or until a further step uses it up, which is assumed to take a second. Only the time that a site spends unreacted is counted, so a rate can exceed that step's. The rate includes the wait for a molecule, so it can't exceed the collisions, and methods that all reach that limit may still differ on the barrier. Tunnelling, other conformers and a weakly bound molecule's free gliding are left out, so the spread isn't the whole error. These are single steps on an ideal face, and not rates of growth.", "celsius": [150, 250, 350, 450], "gas_pressure_Pa": 10, "log10_collisions_with_a_site_per_second": [4.4, 4.4, 4.3, 4.3], "the_whole_molecule": {"vibrations": "calculated", "entropy_of_adsorption_J_per_mol_K_at_250_C_and_1_bar": -180, "desorption": {"log10_prefactor_per_second_at_250_C": 17.5, "arrhenius_activation_energy_eV_at_250_C": {"r²SCAN+rVV10": 0.65, "rev-vdW-DF2": 0.61, "optB88-vdW": 0.75, "HSE06-D3(BJ)": 0.72, "ωB97M-V": 0.68}, "log10_rate_constant_per_second": {"r²SCAN+rVV10": [9.8, 11.3, 12.3, 13.0], "rev-vdW-DF2": [10.2, 11.6, 12.6, "at once"], "optB88-vdW": [8.6, 10.4, 11.5, 12.3], "HSE06-D3(BJ)": [9.0, 10.7, 11.7, 12.5], "ωB97M-V": [9.4, 11.0, 12.0, 12.8], "spread": [1.6, 1.2, 1.1, null]}}, "log10_share_of_sites_taken_if_it_did_not_react": {"r²SCAN+rVV10": [-5.4, -6.9, -8.0, -8.7], "rev-vdW-DF2": [-5.8, -7.3, -8.2, -8.9], "optB88-vdW": [-4.2, -6.0, -7.2, -8.0], "HSE06-D3(BJ)": [-4.6, -6.3, -7.4, -8.2], "ωB97M-V": [-5.0, -6.6, -7.7, -8.5], "spread": [1.6, 1.3, 1.0, 0.9]}}, "reactions": [{"equation": "aniline → NHPh* + H*, by N–H scission, opening one of the face's Si–Ge bonds", "note": "By r²SCAN+rVV10 at 250 °C its product mostly falls back, so its rate rests on the assumed further step, and would be higher if that is quicker.", "vibrations": "calculated", "over_its_transition_state_from_the_bound_molecule": {"log10_prefactor_per_second_at_250_C": 12.0, "arrhenius_activation_energy_eV_at_250_C": {"r²SCAN+rVV10": 0.95, "rev-vdW-DF2": 0.92, "optB88-vdW": 0.91, "HSE06-D3(BJ)": 0.95, "ωB97M-V": 0.9}, "log10_rate_constant_per_second": {"r²SCAN+rVV10": [0.7, 2.9, 4.3, 5.4], "rev-vdW-DF2": [1.1, 3.2, 4.6, 5.6], "optB88-vdW": [1.1, 3.2, 4.6, 5.6], "HSE06-D3(BJ)": [0.7, 2.9, 4.3, 5.4], "ωB97M-V": [1.3, 3.3, 4.7, 5.7], "spread": [0.6, 0.4, 0.4, 0.3]}}, "log10_reverse_rate_constant_per_second": {"r²SCAN+rVV10": [-1.5, 1.1, 2.9, 4.2], "rev-vdW-DF2": [0.4, 2.7, 4.3, 5.4], "optB88-vdW": [-0.2, 2.2, 3.9, 5.0], "HSE06-D3(BJ)": [-0.7, 1.8, 3.5, 4.7], "ωB97M-V": [-2.6, 0.3, 2.2, 3.6], "spread": [3.0, 2.4, 2.1, 1.8]}, "log10_rate_of_first_reaching_its_product_per_site_per_second": {"r²SCAN+rVV10": [-4.7, -4.1, -3.6, -3.3], "rev-vdW-DF2": [-4.7, -4.1, -3.7, -3.3], "optB88-vdW": [-3.1, -2.8, -2.5, -2.4], "HSE06-D3(BJ)": [-3.9, -3.4, -3.1, -2.8], "ωB97M-V": [-3.7, -3.3, -3.0, -2.7], "spread": [1.6, 1.3, 1.2, 0.9]}, "log10_rate_per_site_per_second_if_it_were_the_only_reaction": {"r²SCAN+rVV10": [-4.7, -5.3, -6.6, -7.6], "rev-vdW-DF2": [-5.3, -6.8, -7.9, -8.7], "optB88-vdW": [-3.3, -5.0, -6.4, -7.4], "HSE06-D3(BJ)": [-3.9, -5.2, -6.6, -7.5], "ωB97M-V": [-3.7, -3.8, -5.2, -6.4], "spread": [2.0, 3.0, 2.7, 2.3]}}, {"equation": "OH* + aniline → NHPh* + H₂O", "vibrations": "calculated", "over_its_transition_state_from_the_bound_molecule": {"log10_prefactor_per_second_at_250_C": 11.4, "arrhenius_activation_energy_eV_at_250_C": {"r²SCAN+rVV10": 1.46, "rev-vdW-DF2": 1.36, "optB88-vdW": 1.4, "HSE06-D3(BJ)": 1.47, "ωB97M-V": 1.48}, "log10_rate_constant_per_second": {"r²SCAN+rVV10": [-6.0, -2.7, -0.4, 1.2], "rev-vdW-DF2": [-4.9, -1.8, 0.4, 1.9], "optB88-vdW": [-5.3, -2.1, 0.0, 1.6], "HSE06-D3(BJ)": [-6.1, -2.7, -0.5, 1.2], "ωB97M-V": [-6.2, -2.9, -0.6, 1.1], "spread": [1.3, 1.1, 1.0, 0.8]}}, "log10_reverse_rate_constant_per_second": {"r²SCAN+rVV10": [-2.8, 0.0, 1.9, 3.2], "rev-vdW-DF2": [-1.8, 0.8, 2.5, 3.8], "optB88-vdW": [-2.0, 0.6, 2.3, 3.6], "HSE06-D3(BJ)": [-3.7, -0.8, 1.2, 2.6], "ωB97M-V": [-3.8, -0.9, 1.1, 2.6], "spread": [2.0, 1.7, 1.4, 1.2]}, "desorption_of_its_by_product": {"log10_prefactor_per_second_at_250_C": 16.0, "arrhenius_activation_energy_eV_at_250_C": {"r²SCAN+rVV10": 0.55, "rev-vdW-DF2": 0.51, "optB88-vdW": 0.55, "HSE06-D3(BJ)": 0.52, "ωB97M-V": 0.52}, "log10_rate_constant_per_second": {"r²SCAN+rVV10": [9.4, 10.7, 11.5, 12.1], "rev-vdW-DF2": [9.9, 11.1, 11.8, 12.4], "optB88-vdW": [9.5, 10.7, 11.6, 12.2], "HSE06-D3(BJ)": [9.8, 11.0, 11.8, 12.3], "ωB97M-V": [9.8, 11.0, 11.8, 12.3], "spread": [0.5, 0.4, 0.3, 0.3]}}, "log10_chance_that_a_colliding_molecule_reacts_before_it_leaves": {"r²SCAN+rVV10": [-15.8, -14.0, -12.7, -11.8], "rev-vdW-DF2": [-15.1, -13.4, -12.2, -11.4], "optB88-vdW": [-14.0, -12.5, -11.5, -10.7], "HSE06-D3(BJ)": [-15.1, -13.4, -12.2, -11.4], "ωB97M-V": [-15.7, -13.9, -12.6, -11.7], "spread": [1.8, 1.5, 1.2, 1.1]}, "log10_rate_per_site_per_second_if_it_were_the_only_reaction": {"r²SCAN+rVV10": [-11.4, -9.6, -8.4, -7.5], "rev-vdW-DF2": [-10.7, -9.0, -7.9, -7.1], "optB88-vdW": [-9.6, -8.1, -7.1, -6.4], "HSE06-D3(BJ)": [-10.7, -9.0, -7.9, -7.0], "ωB97M-V": [-11.2, -9.5, -8.3, -7.4], "spread": [1.8, 1.5, 1.3, 1.1]}}, {"equation": "Ge–H* + aniline → Ge–NHPh* + H₂", "vibrations": "calculated and estimated", "over_its_transition_state_from_the_bound_molecule": {"log10_prefactor_per_second_at_250_C": 12.0, "log10_rate_constant_per_second": {"r²SCAN+rVV10": [-8.2, -4.3, -1.7, 0.2], "rev-vdW-DF2": [-7.0, -3.4, -0.9, 0.9], "optB88-vdW": [-7.4, -3.7, -1.2, 0.6], "HSE06-D3(BJ)": [-8.2, -4.3, -1.7, 0.2], "ωB97M-V": [-9.0, -5.0, -2.3, -0.3], "spread": [2.0, 1.6, 1.4, 1.2]}}, "log10_rate_per_site_per_second_if_it_were_the_only_reaction": {"r²SCAN+rVV10": [-13.6, -11.2, -9.6, -8.5], "rev-vdW-DF2": [-12.8, -10.6, -9.1, -8.1], "optB88-vdW": [-11.7, -9.7, -8.4, -7.4], "HSE06-D3(BJ)": [-12.7, -10.6, -9.1, -8.0], "ωB97M-V": [-14.0, -11.6, -10.0, -8.8], "spread": [2.3, 1.9, 1.6, 1.4]}}]}, "run_times": ["placing of the adsorbate's starts, by geometry alone: 2 s on 4 vCPUs (AMD EPYC).", "relaxations with a learned potential, and not DFT, 2 runs (98 atoms): 2 to 35 s each on one shared H100.", "anneals by molecular dynamics, and relaxations with a learned potential, and not DFT, 4 runs (95 to 98 atoms): 39 to 62 s each on one shared H100.", "search for poses with the learned potential PET-MAD-S 1.6.0 and D3 (98 atoms): 1,392 s on 16 vCPUs (Intel Xeon).", "r²SCAN+rVV10 relaxation, with the learned potential PET-MAD choosing the steps, 14 runs (84 to 98 atoms): 69 to 406 s each on 16 vCPUs (AMD EPYC, Intel Xeon).", "r²SCAN+rVV10 single point, with a search for lower electronic states, 21 runs (84 to 98 atoms): 123 to 792 s each on 16 vCPUs (AMD EPYC, Intel Xeon).", "r²SCAN+rVV10 relaxation of a molecule in the DFT code, with the learned potential PET-MAD choosing the steps, 3 runs (2 to 14 atoms): 25 to 60 s each on 8 vCPUs (AMD EPYC, Intel Xeon).", "r²SCAN+rVV10 single point of a molecule in the DFT code, with a search for lower electronic states, 3 runs (2 to 14 atoms): 39 to 55 s each on 8 vCPUs (AMD EPYC, Intel Xeon).", "search for the step's paths with the learned potential PET-MAD and D3(BJ), 3 runs (98 atoms): 3,993 to 7,223 s each on 16 vCPUs (AMD EPYC, Intel Xeon).", "first guesses at the step's saddles with the learned potential PET-MAD and D3(BJ), 3 runs (98 atoms): 216 to 340 s each on 16 vCPUs (AMD EPYC, Intel Xeon).", "searches for saddles and their ends with a learned potential, and not DFT, 9 runs (98 atoms): 42 to 464 s each on one shared H100.", "turning groups about their bonds, with no energies, 3 runs: 2 to 3 s each on 4 vCPUs (AMD EPYC).", "checks of the proposed structures with the learned potential PET-MAD and D3(BJ), 3 runs (98 atoms): 116 to 926 s each on 8 vCPUs (AMD EPYC).", "r²SCAN+rVV10 search for saddles and their ends in the DFT code, with the learned potential PET-MAD choosing the steps, 3 runs (98 atoms): 1,244 to 3,585 s each on 32 vCPUs (AMD EPYC, Intel Xeon).", "rev-vdW-DF2 single point, with a search for lower electronic states, 3 runs (84 to 98 atoms): 96 to 388 s each on 16 vCPUs (AMD EPYC, Intel Xeon).", "optB88-vdW single point, with a search for lower electronic states, 3 runs (84 to 98 atoms): 64 to 199 s each on 16 vCPUs (AMD EPYC, Intel Xeon).", "HSE06-D3(BJ) single point, with a search for lower electronic states, 3 runs (84 to 98 atoms): 484 to 632 s each on 16 vCPUs (AMD EPYC, Intel Xeon).", "ωB97M-V single point, with a search for lower electronic states, 3 runs (84 to 98 atoms): 2,370 to 3,307 s each on 16 vCPUs (AMD EPYC, Intel Xeon).", "rev-vdW-DF2 single point of a molecule in the DFT code, with a search for lower electronic states, 3 runs (2 to 14 atoms): 20 to 42 s each on 8 vCPUs (AMD EPYC, Intel Xeon).", "optB88-vdW single point of a molecule in the DFT code, with a search for lower electronic states, 3 runs (2 to 14 atoms): 19 to 43 s each on 8 vCPUs (AMD EPYC, Intel Xeon).", "HSE06-D3(BJ) single point of a molecule in the DFT code, with a search for lower electronic states, 3 runs (2 to 14 atoms): 25 to 34 s each on 8 vCPUs (AMD EPYC, Intel Xeon).", "ωB97M-V single point of a molecule in the DFT code, with a search for lower electronic states, 3 runs (2 to 14 atoms): 59 to 125 s each on 8 vCPUs (AMD EPYC, Intel Xeon).", "rev-vdW-DF2 single points on 4 structures in the DFT code, with a search for lower electronic states, 3 runs (98 atoms): 594 to 1,144 s each on 16 vCPUs (AMD EPYC, Intel Xeon).", "optB88-vdW single points on 4 structures in the DFT code, with a search for lower electronic states, 3 runs (98 atoms): 305 to 941 s each on 16 vCPUs (AMD EPYC, Intel Xeon).", "HSE06-D3(BJ) single points on 4 structures in the DFT code, with a search for lower electronic states, 3 runs (98 atoms): 2,301 to 6,915 s each on 16 vCPUs (AMD EPYC, Intel Xeon).", "ωB97M-V single points on 4 structures in the DFT code, with a search for lower electronic states, 3 runs (98 atoms): 10,728 to 25,535 s each on 16 vCPUs (AMD EPYC, Intel Xeon).", "r²SCAN+rVV10 force constants by finite differences in the DFT code, 17 runs (84 to 98 atoms): 123 to 8,310 s each on 16 vCPUs (AMD EPYC, Intel Xeon).", "r²SCAN+rVV10 force constants by finite differences in the DFT code, 2 runs (3 to 14 atoms): 96 to 373 s each on 8 vCPUs (AMD EPYC, Intel Xeon)."]}